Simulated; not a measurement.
{"formula": "C12H8P8", "space_group": "P-1", "property": "Bader charges", "method": {"name": "r²SCAN+rVV10, with Bader's analysis of the density", "program": "our DFT code", "known_error": "In our tests on over 100 crystals, our DFT code's and VASP's mean charges of an element differed by 0.01 e in the median, and by about 0.3 e at most, in perchlorates, where our DFT code's match a calculation with all the electrons."}, "notes": ["Sites are numbered by element in the order of the structure's list, and are given only where an element's atoms differ by 0.05 e or more.", "A Bader charge is not an oxidation state: in a salt it's usually smaller, and in an alloy it also counts how the atoms share the space.", "Our own script averages the atoms' charges, and gives any maximum of the density on a bond between two like atoms of a non-metal or metalloid to those atoms.", "The remaining notes are on the crystal's structure and ground state.", "In a crystal of molecules, the gap in r²SCAN+rVV10 was typically 35 to 45% narrower than by G₀W₀ in our tests."], "values": {"mean_charges_e": {"C": -0.22, "H": 0.07, "P": 0.27}, "charges_of_unlike_sites_e": {"C1": -0.03, "C2": -0.03, "C3": -0.6, "C4": -0.04, "C5": -0.03, "C6": -0.03, "C7": -0.59, "C8": -0.03, "C9": -0.04, "C10": -0.6, "C11": -0.03, "C12": -0.6, "P1": 0.58, "P2": -0.04, "P3": 0.55, "P4": 0.0, "P5": -0.07, "P6": 0.56, "P7": 0.58, "P8": -0.03}, "mean_basin_volumes_Å3": {"C": 11.7, "H": 7.0, "P": 22.3}}, "structure": {"cell": {"a": 7.735, "b": 9.922, "c": 10.523, "alpha": 87.45, "beta": 76.21, "gamma": 81.11}, "sites": [["C", "2i", 0.0055, 0.1797, 0.0559], ["C", "2i", 0.0391, 0.2944, 0.9786], ["C", "2i", 0.1133, 0.1326, 0.1423], ["C", "2i", 0.161, 0.519, 0.6723], ["C", "2i", 0.1795, 0.363, 0.9874], ["C", "2i", 0.1962, 0.3788, 0.6514], ["C", "2i", 0.2547, 0.2027, 0.1525], ["C", "2i", 0.2864, 0.318, 0.0746], ["C", "2i", 0.2956, 0.588, 0.6926], ["C", "2i", 0.3659, 0.3071, 0.6517], ["C", "2i", 0.467, 0.5178, 0.689], ["C", "2i", 0.4965, 0.6226, 0.3309], ["H", "2i", 0.0452, 0.6693, 0.0885], ["H", "2i", 0.0285, 0.5745, 0.6724], ["H", "2i", 0.1054, 0.8728, 0.9502], ["H", "2i", 0.0911, 0.3253, 0.6354], ["H", "2i", 0.205, 0.4523, 0.9268], ["H", "2i", 0.2692, 0.6971, 0.7086], ["H", "2i", 0.3953, 0.3722, 0.0815], ["H", "2i", 0.4271, 0.4266, 0.3003], ["P", "2i", 0.0738, 0.9799, 0.2419], ["P", "2i", 0.1653, 0.0598, 0.4043], ["P", "2i", 0.2719, 0.7163, 0.3373], ["P", "2i", 0.3024, 0.8691, 0.4764], ["P", "2i", 0.3231, 0.8381, 0.1525], ["P", "2i", 0.3929, 0.1424, 0.2685], ["P", "2i", 0.4142, 0.1228, 0.6286], ["P", "2i", 0.4541, 0.0506, 0.8257]], "relaxed_in": "r²SCAN+rVV10", "starting_structure": "a measured one from the Crystallography Open Database"}, "ground_state": {"method": "r²SCAN+rVV10", "program": "our DFT code", "energy_above_hull_meV_per_atom": 152, "magnetic_order": "none"}, "notes_on_the_results": {"notes": ["The basins leave out 3% of the cell, where the density is under 0.001 electrons per bohr³."]}, "run_times": {"this_property": ["Our DFT code, r²SCAN+rVV10 single point with Bader charges (56 atoms, 60 k-points): 42 s on 16 vCPUs (AMD EPYC)."]}}